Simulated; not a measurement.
{"material": "GeI₂ on HfS₃", "family": "stacked monolayers of unlike semiconductors", "design": {"first": "HfS3", "second": "GeI2"}, "what": "The band offsets of one monolayer on another. The barrier for an electron is the second sheet's conduction edge less the first's, and for a hole the first's valence edge less the second's. Where a sheet's two faces are of different elements, the one named last faces the other sheet. A polar sheet's free structure may be given either way up. No sheet's stability was tested. Structures are Cartesian, in Å.", "method": "Each free sheet is relaxed in r²SCAN+rVV10 within its structure type, after a rough relaxation in PBEsol. Its band edges against the vacuum are HSE06's, with r²SCAN's shift by spin–orbit coupling. A slightly strained common cell, relaxed in r²SCAN+rVV10, adds the dipole that joining makes. It stands for a twisted or incommensurate stack, on which the spacing and binding depend. The sheets' mixing of states and screening of each other are left out, as are excitons, and an alloy is one ordered cell. All is in VASP, without spin polarisation.", "check_against_measurements": {"summary": "No barrier for electrons was scored against a measurement in this family. Five between dichalcogenides of Mo, W or Pt were missed by 0.07 eV on average (Baranowski 2017, Li 2021, Catanzaro 2023, Zhao 2024, Zhang 2025). The one that was found for another sheet, from MoS₂ into BN, is converted from two measurements for holes that disagree (Xing 2020, Huberich 2026), and the calculation is 1.3 eV under their mean. The barrier for holes failed its check, mostly through doubtful measurements that it missed by up to 2.8 eV, as from WSe₂ into SnS₂ (Zribi 2019). It was 0.4 to 0.5 eV too small into BN from three dichalcogenides (Ulstrup 2019, Sushko 2020, Magorrian 2022), and 0.4 too large from MoSe₂ into PbI₂ (Xiao 2020). From WS₂ into GaS it is 0.97 eV, against 0.58 for stoichiometric GaS and 0.92 for a sulphur-poor film (Lu 2021). The least change below is a guess from those misses. No binding energy was checked.", "properties": {"barrier for electrons": {"bar": "unchecked", "least_change_taken_as_resolved": "0.6 eV"}}, "failed": {"barrier for holes": "an error in a change of 1.12 eV, against a bar of 0.35 and 1.07 for predicting no change, mostly through three doubtful measurements among nine"}}, "caution": "Some of these results are doubtful; see the notes after them.", "first": {"name": "HfS3", "formula": "HfS3", "structure_type": "chains of trigonal prisms, like ZrSe₃", "edges_against_the_facing_vacuum_eV": {"r2SCAN": {"valence": -6.212, "conduction": -4.74}, "HSE06": {"valence": -6.55, "conduction": -4.603}, "HSE06_with_spin_orbit_shift": {"valence": -6.542, "conduction": -4.604}}, "edges_in_this_cell's_zone": ["0.25 Å⁻¹ from Γ", "Γ"], "gap_eV": 1.937, "least_direct_gap_eV": 1.941, "vacuum_rise_from_far_to_facing_side_eV": 0.0, "before_relaxing": {"symbols": ["Hf", "Hf", "S", "S", "S", "S", "S", "S"], "cell": [[3.627681, 0.0, 0.0], [0.0, 5.182528, 0.0], [0.0, 0.0, 19.890601]], "positions": [[2.720761, 0.718521, 11.319666], [0.90692, 3.279243, 8.570935], [0.90692, 4.841576, 12.849191], [0.90692, 0.702165, 9.474437], [2.720761, 3.295599, 10.416165], [0.90692, 1.742153, 12.890601], [2.720761, 2.255611, 7.0], [2.720761, 4.338716, 7.041411]]}, "relaxed": {"symbols": ["Hf", "Hf", "S", "S", "S", "S", "S", "S"], "cell": [[3.589597, 0.0, 0.0], [0.0, 5.108571, 0.0], [0.0, 0.0, 19.871308]], "positions": [[2.692198, 0.693097, 11.312253], [0.897399, 3.247617, 8.559054], [0.897399, 4.76112, 12.862485], [0.897399, 0.693672, 9.459936], [2.692198, 3.247043, 10.411372], [0.897399, 1.72512, 12.871308], [2.692198, 2.215595, 7.0], [2.692198, 4.288166, 7.008822]]}}, "second": {"name": "GeI2", "formula": "GeI2", "structure_type": "octahedra, like CdI₂", "edges_against_the_facing_vacuum_eV": {"r2SCAN": {"valence": -6.037, "conduction": -3.591}, "HSE06": {"valence": -6.323, "conduction": -3.517}, "HSE06_with_spin_orbit_shift": {"valence": -6.225, "conduction": -3.56}}, "edges_in_this_cell's_zone": ["0.31 Å⁻¹ from Γ", "Γ"], "gap_eV": 2.665, "least_direct_gap_eV": 3.06, "vacuum_rise_from_far_to_facing_side_eV": -0.0, "before_relaxing": {"symbols": ["I", "Ge", "I"], "cell": [[3.7037, 0.0, 0.0], [-1.85185, 3.207498, 0.0], [0.0, 0.0, 16.922763]], "positions": [[-0.0, 2.138332, 7.0], [0.0, 0.0, 8.461381], [1.85185, 1.069166, 9.922763]]}, "relaxed": {"symbols": ["I", "Ge", "I"], "cell": [[4.22701, 0.0, 0.0], [-2.113505, 3.660698, 0.0], [0.0, 0.0, 17.496438]], "positions": [[-0.0, 2.440465, 7.0], [-0.0, 0.0, 8.748219], [2.113505, 1.220233, 10.496438]]}}, "alignment": "type II, with electrons in HfS₃ and holes in GeI₂, 1.63 eV apart", "barriers_from_first_into_second_eV": {"electron": 1.035, "hole": -0.307}, "stack": {"principal_strains": [[0.0257, -0.0092], [0.0094, -0.0238]], "spacing_A": 3.564, "rigid_binding_meV_per_A2": 13.11, "rise_of_second_sheet_by_the_dipole_eV": -0.009, "before_relaxing": {"symbols": ["Hf", "Hf", "S", "S", "S", "S", "S", "S", "Hf", "Hf", "S", "S", "S", "S", "S", "S", "Hf", "Hf", "S", "S", "S", "S", "S", "S", "Hf", "Hf", "S", "S", "S", "S", "S", "S", "Hf", "Hf", "S", "S", "S", "S", "S", "S", "Hf", "Hf", "S", "S", "S", "S", "S", "S", "Hf", "Hf", "S", "S", "S", "S", "S", "S", "Hf", "Hf", "S", "S", "S", "S", "S", "S", "Hf", "Hf", "S", "S", "S", "S", "S", "S", "I", "Ge", "I", "I", "Ge", "I", "I", "Ge", "I", "I", "Ge", "I", "I", "Ge", "I", "I", "Ge", "I", "I", "Ge", "I", "I", "Ge", "I", "I", "Ge", "I", "I", "Ge", "I", "I", "Ge", "I"], "cell": [[10.978164, 0.0, 0.0], [0.40689, 15.277849, 0.0], [0.0, 0.0, 26.904746]], "positions": [[2.762943, 0.690932, 11.312253], [1.001069, 3.237474, 8.559054], [1.041252, 4.74625, 12.862485], [0.933263, 0.691506, 9.459936], [2.830748, 3.236902, 10.411372], [0.960648, 1.719732, 12.871308], [2.803364, 2.208675, 7.0], [2.85839, 4.274774, 7.008822], [2.898572, 5.783549, 11.312253], [1.136699, 8.330091, 8.559054], [1.176882, 9.838867, 12.862485], [1.068893, 5.784122, 9.459936], [2.966378, 8.329518, 10.411372], [1.096278, 6.812349, 12.871308], [2.938994, 7.301292, 7.0], [2.99402, 9.36739, 7.008822], [3.034202, 10.876165, 11.312253], [1.272329, 13.422707, 8.559054], [1.312512, 14.931483, 12.862485], [1.204523, 10.876738, 9.459936], [3.102008, 13.422135, 10.411372], [1.231908, 11.904965, 12.871308], [3.074624, 12.393908, 7.0], [3.12965, 14.460006, 7.008822], [6.42233, 0.690932, 11.312253], [4.660457, 3.237474, 8.559054], [4.70064, 4.74625, 12.862485], [4.592651, 0.691506, 9.459936], [6.490136, 3.236902, 10.411372], [4.620036, 1.719732, 12.871308], [6.462752, 2.208675, 7.0], [6.517778, 4.274774, 7.008822], [6.55796, 5.783549, 11.312253], [4.796087, 8.330091, 8.559054], [4.83627, 9.838867, 12.862485], [4.728281, 5.784122, 9.459936], [6.625766, 8.329518, 10.411372], [4.755666, 6.812349, 12.871308], [6.598382, 7.301292, 7.0], [6.653408, 9.36739, 7.008822], [6.69359, 10.876165, 11.312253], [4.931717, 13.422707, 8.559054], [4.9719, 14.931483, 12.862485], [4.863911, 10.876738, 9.459936], [6.761396, 13.422135, 10.411372], [4.891296, 11.904965, 12.871308], [6.734012, 12.393908, 7.0], [6.789038, 14.460006, 7.008822], [10.081718, 0.690932, 11.312253], [8.319845, 3.237474, 8.559054], [8.360028, 4.74625, 12.862485], [8.252039, 0.691506, 9.459936], [10.149524, 3.236902, 10.411372], [8.279424, 1.719732, 12.871308], [10.12214, 2.208675, 7.0], [10.177166, 4.274774, 7.008822], [10.217348, 5.783549, 11.312253], [8.455475, 8.330091, 8.559054], [8.495658, 9.838867, 12.862485], [8.387669, 5.784122, 9.459936], [10.285154, 8.329518, 10.411372], [8.415053, 6.812349, 12.871308], [10.25777, 7.301292, 7.0], [10.312795, 9.36739, 7.008822], [10.352978, 10.876165, 11.312253], [8.591105, 13.422707, 8.559054], [8.631288, 14.931483, 12.862485], [8.523299, 10.876738, 9.459936], [10.420784, 13.422135, 10.411372], [8.550683, 11.904965, 12.871308], [10.3934, 12.393908, 7.0], [10.448425, 14.460006, 7.008822], [7.900036, 10.355233, 19.904746], [8.627029, 12.670058, 18.156527], [6.285997, 12.207093, 16.408308], [8.787081, 6.188547, 19.904746], [9.514074, 8.503372, 18.156527], [7.173042, 8.040407, 16.408308], [9.674126, 2.021861, 19.904746], [10.401119, 4.336686, 18.156527], [8.060087, 3.873721, 16.408308], [3.944966, 11.744128, 19.904746], [4.671959, 14.058954, 18.156527], [2.330928, 13.595988, 16.408308], [4.832011, 7.577442, 19.904746], [5.559004, 9.892267, 18.156527], [3.217973, 9.429302, 16.408308], [5.719056, 3.410756, 19.904746], [6.446049, 5.725581, 18.156527], [4.105018, 5.262616, 16.408308], [7.012991, 14.521919, 19.904746], [7.333094, 1.558895, 18.156527], [4.992063, 1.09593, 16.408308], [0.876942, 8.966338, 19.904746], [1.603935, 11.281163, 18.156527], [10.241067, 10.818197, 16.408308], [1.763987, 4.799651, 19.904746], [2.49098, 7.114477, 18.156527], [11.128112, 6.651511, 16.408308], [2.651031, 0.632965, 19.904746], [3.378025, 2.947791, 18.156527], [1.036993, 2.484825, 16.408308], [10.96806, 13.133024, 19.904746], [0.31, 0.17, 18.156527], [9.354022, 14.984883, 16.408308]]}, "relaxed": {"symbols": ["Hf", "Hf", "S", "S", "S", "S", "S", "S", "Hf", "Hf", "S", "S", "S", "S", "S", "S", "Hf", "Hf", "S", "S", "S", "S", "S", "S", "Hf", "Hf", "S", "S", "S", "S", "S", "S", "Hf", "Hf", "S", "S", "S", "S", "S", "S", "Hf", "Hf", "S", "S", "S", "S", "S", "S", "Hf", "Hf", "S", "S", "S", "S", "S", "S", "Hf", "Hf", "S", "S", "S", "S", "S", "S", "Hf", "Hf", "S", "S", "S", "S", "S", "S", "I", "Ge", "I", "I", "Ge", "I", "I", "Ge", "I", "I", "Ge", "I", "I", "Ge", "I", "I", "Ge", "I", "I", "Ge", "I", "I", "Ge", "I", "I", "Ge", "I", "I", "Ge", "I", "I", "Ge", "I"], "cell": [[10.978164, 0.0, 0.0], [0.40689, 15.277849, 0.0], [0.0, 0.0, 26.919107]], "positions": [[2.759919, 0.68132, 11.286583], [1.000516, 3.2392, 8.539135], [1.06113, 4.753923, 12.846881], [0.931336, 0.687113, 9.451881], [2.82904, 3.236273, 10.374302], [0.942063, 1.727463, 12.798075], [2.819552, 2.206556, 7.001051], [2.841952, 4.277422, 7.004337], [2.902762, 5.780137, 11.288551], [1.136492, 8.33323, 8.540336], [1.191786, 9.834729, 12.832157], [1.070414, 5.78393, 9.45271], [2.966423, 8.329258, 10.376279], [1.090572, 6.82394, 12.805127], [2.953329, 7.302328, 7.000553], [2.977781, 9.372929, 7.005715], [3.032345, 10.870536, 11.292565], [1.273647, 13.42135, 8.538734], [1.317473, 14.935017, 12.835972], [1.203998, 10.876226, 9.457478], [3.102185, 13.418607, 10.376823], [1.214728, 11.905625, 12.836071], [3.091634, 12.386358, 7.000677], [3.115951, 14.457431, 7.004155], [6.417463, 0.693212, 11.286742], [4.660078, 3.239788, 8.539734], [4.731941, 4.738932, 12.804557], [4.590232, 0.687927, 9.451278], [6.490095, 3.238888, 10.374665], [4.592012, 1.72831, 12.809524], [6.478449, 2.206846, 7.000644], [6.50089, 4.2776, 7.00457], [6.56114, 5.790951, 11.287561], [4.795964, 8.333873, 8.538728], [4.86493, 9.83641, 12.825737], [4.730003, 5.788665, 9.452142], [6.625288, 8.332318, 10.377034], [4.737334, 6.808812, 12.844426], [6.613322, 7.302631, 7.0], [6.637693, 9.373337, 7.005696], [6.694399, 10.87781, 11.29322], [4.932762, 13.420612, 8.538506], [4.986675, 14.934885, 12.837035], [4.863968, 10.875856, 9.45611], [6.760896, 13.421229, 10.375768], [4.860935, 11.907736, 12.821371], [6.751355, 12.386484, 7.000774], [6.775685, 14.457475, 7.004628], [10.077418, 0.688642, 11.286008], [8.319552, 3.240298, 8.538915], [8.383556, 4.73989, 12.798391], [8.249383, 0.694016, 9.451646], [10.148804, 3.237902, 10.37527], [8.263932, 1.713469, 12.849144], [10.138286, 2.206589, 7.000674], [10.160491, 4.277538, 7.004259], [10.222206, 5.784446, 11.288643], [8.455301, 8.333132, 8.539262], [8.512604, 9.836175, 12.829608], [8.389299, 5.788626, 9.452632], [10.283724, 8.331038, 10.376389], [8.406339, 6.810136, 12.839449], [10.272725, 7.302324, 7.000659], [10.297205, 9.373008, 7.005946], [10.352351, 10.875217, 11.296096], [8.592325, 13.421576, 8.539859], [8.635449, 14.921777, 12.793131], [8.523937, 10.876637, 9.457645], [10.422021, 13.419837, 10.376038], [8.534937, 11.906923, 12.840612], [10.410061, 12.386566, 7.000848], [10.434434, 14.457517, 7.004698], [7.922923, 10.351035, 19.911796], [8.624367, 12.676157, 18.151394], [6.27081, 12.213255, 16.375331], [8.808062, 6.184124, 19.914473], [9.512965, 8.502219, 18.147309], [7.135828, 8.049174, 16.373389], [9.702746, 2.011746, 19.919107], [10.401562, 4.332479, 18.155605], [8.025588, 3.873584, 16.402386], [3.969093, 11.735164, 19.917486], [4.664277, 14.05171, 18.151426], [2.318922, 13.600398, 16.378608], [4.853069, 7.573734, 19.915357], [5.558011, 9.896167, 18.144492], [3.188424, 9.433181, 16.369321], [5.74555, 3.405764, 19.917556], [6.443042, 5.731299, 18.153068], [4.062121, 5.272777, 16.401501], [7.04139, 14.511447, 19.918794], [7.329947, 1.55279, 18.158618], [4.973484, 1.096994, 16.410094], [0.898077, 8.962779, 19.913863], [1.61287, 11.274601, 18.146256], [10.218947, 10.823492, 16.373087], [1.7908, 4.795697, 19.916691], [2.497547, 7.113872, 18.153073], [11.086487, 6.652714, 16.392267], [2.683384, 0.625858, 19.917376], [3.380986, 2.952289, 18.159037], [1.013208, 2.499557, 16.402907], [10.996908, 13.126883, 19.912554], [0.316248, 0.177545, 18.154936], [9.342713, 14.994913, 16.398539]]}}, "notes_on_the_results": {"warnings": ["One barrier is too near zero for this method to settle the type of alignment."]}, "run_times": ["r²SCAN+rVV10 relaxation of a free sheet in VASP, on 9×6 k-points (8 atoms): 1,474 s on 16 vCPUs (AMD EPYC).", "r²SCAN and HSE06 bands of a free sheet in VASP, on 14×10 k-points (8 atoms): 429 s on 60 vCPUs (Intel Xeon).", "r²SCAN bands of a free sheet with spin–orbit coupling in VASP, on 14×10 k-points (8 atoms): 334 s on 60 vCPUs (AMD EPYC).", "r²SCAN+rVV10 relaxation of a free sheet in VASP, on 8×8 k-points (3 atoms): 462 s on 16 vCPUs (AMD EPYC).", "r²SCAN and HSE06 bands of a free sheet in VASP, on 12×12 k-points (3 atoms): 121 s on 16 vCPUs (AMD EPYC).", "r²SCAN bands of a free sheet with spin–orbit coupling in VASP, on 24×24 k-points (3 atoms): 313 s on 16 vCPUs (AMD EPYC).", "r²SCAN+rVV10 search for the stack's spacing in VASP, on 2×2 k-points (105 atoms): 15,833 s on 60 vCPUs (AMD EPYC).", "r²SCAN+rVV10 relaxation of the stack in VASP, on 2×2 k-points (105 atoms): 18,834 s on 60 vCPUs (AMD EPYC).", "r²SCAN+rVV10 energy and dipole of the stack in VASP, on 2×2 k-points (105 atoms): 2,056 s on 60 vCPUs (AMD EPYC).", "r²SCAN+rVV10 energy and dipole of the stack's lower sheet in VASP, on 2×2 k-points (72 atoms): 7,291 s on 60 vCPUs (AMD EPYC).", "r²SCAN+rVV10 energy and dipole of the stack's upper sheet in VASP, on 2×2 k-points (33 atoms): 411 s on 60 vCPUs (AMD EPYC)."]}